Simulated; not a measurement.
{"formula": "C8H10N4O5", "space_group": "P-1", "property": "band gap", "method": {"name": "HSE06, without phonons or spin–orbit coupling, but for the values that name the coupling", "program": "dft", "known_error": "In our tests on crystals of molecules or rare-gas atoms, HSE06's gap was 2 to 4.6 eV narrower than our G₀W₀'s and 3.8 narrower than one measured band gap, though 0.3 above one edge of absorption."}, "notes": ["Coordinates of k are in the reciprocal axes of the conventional cell."], "values": {"band_gap_eV": 4.14, "gap_type": "direct", "valence_top_at": "zone-boundary point k = (0, 0.5, −0.5)", "conduction_bottom_at": "zone-boundary point k = (0, 0.5, −0.5)", "least_direct_gap_eV": 4.14, "band_gap_with_spin_orbit_eV": 4.14}, "structure": {"cell": {"a": 5.438, "b": 5.935, "c": 15.514, "alpha": 98.93, "beta": 93.15, "gamma": 100}, "sites": [["C", "2i", 0.0862, 0.2244, 0.3983], ["C", "2i", 0.0866, 0.2099, 0.9247], ["C", "2i", 0.1455, -0.0015, 0.7768], ["C", "2i", 0.1723, 0.0183, 0.8668], ["C", "2i", 0.1935, 0.8156, 0.631], ["C", "2i", 0.2942, 0.8631, 0.9034], ["C", "2i", 0.3449, 0.6757, 0.7595], ["C", "2i", 0.3808, 0.6911, 0.8491], ["H", "2i", -0.0041, 0.2647, 0.5261], ["H", "2i", 0.067, 0.1192, 0.7427], ["H", "2i", 0.1337, 0.5478, 0.0708], ["H", "2i", 0.1728, 0.7382, 0.1708], ["H", "2i", 0.281, 0.6773, 0.5991], ["H", "2i", 0.2883, 0.9787, 0.6138], ["H", "2i", 0.3108, 0.2712, 0.5115], ["H", "2i", 0.3196, 0.8784, 0.9739], ["H", "2i", 0.4075, 0.5455, 0.714], ["H", "2i", 0.4769, 0.5693, 0.8757], ["O", "2i", 0.0329, 0.6806, 0.3387], ["O", "2i", 0.1863, 0.273, 1.0005], ["O", "2i", 0.2459, 0.2159, 0.3455], ["O", "2i", 0.3807, 0.759, 0.421], ["O", "2i", 0.3867, 0.7406, 0.2799], ["N", "2i", 0.0947, 0.6938, 0.1079], ["N", "2i", 0.1343, 0.2632, 0.485], ["N", "2i", 0.2315, 0.8296, 0.7256], ["N", "2i", 0.2681, 0.7264, 0.3464]], "relaxed_in": "r²SCAN+rVV10", "starting_structure": "a measured one from the Crystallography Open Database"}, "ground_state": {"method": "r²SCAN+rVV10", "program": "dft", "energy_above_hull_meV_per_atom": 308, "band_gap_eV": 2.9, "magnetic_order": "none"}, "notes_on_the_results": {"notes": ["The conduction bands are as low at a point near k = (0.23, −0.51, 0.31), to within 0.01 eV.", "Spin–orbit coupling doesn't change the gap in r²SCAN on this structure, and so is taken not to change HSE06's."]}, "run_times": {"this_property": ["HSE06 single point with band energies (54 atoms, 24 k-points, bands at 5 k-points): 52 s on 32 vCPUs (Intel Xeon).", "r²SCAN single point, 2 runs (54 atoms): 6 s (24 k-points) and 28 s (98 k-points) on 16 vCPUs (Intel Xeon).", "r²SCAN single point with band energies, 3 runs (54 atoms, 24 k-points): from 7 s (bands at 38 k-points) to 18 s (bands at 15 k-points) on 16 vCPUs, summing to 41 s.", "r²SCAN+SOC single point with band energies (54 atoms, 24 k-points, with a search for the band edges over many further k-points): 22 s on 16 vCPUs (AMD EPYC).", "Together these used 54 vCPU-minutes.", "Of these, the runs added for a study of the band edges with spin–orbit coupling (methods run: r²SCAN, r²SCAN+SOC) used 26 vCPU-minutes.", "A calculation may also rest on runs that weren't added for it."]}}